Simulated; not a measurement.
{"formula": "Al6C3N2", "space_group": "R-3m", "property": "point defect", "of": {"defect": "Mg on Al's site", "site": ["Al", "6c", 0, 0, 0.3087]}, "method": {"name": "r²SCAN supercell at one k-point, searched from several starting structures in PBEsol, corrected for its size, and set against HSE06's band edges", "program": "VASP 6.6.1, with our DFT code for the band edges and the permittivity, and pydefect 0.10.1 for the correction", "known_error": "Twenty-four acceptors' levels were 0.26 eV from measured ones on average, and mostly too deep; formation energies were 0.5 eV off for Schottky and Frenkel pairs, nearly all in halides, and a like calculation of neutral oxygen vacancies was 0.8 eV off; those tests had no host whose gap r²SCAN closes."}, "caution": "Some of these results are doubtful; see the notes after them.", "values": {"host_band_gap_eV": 0.41, "stable_charges": [0, -1], "further_charges_may_be_stable": true, "transition_levels": [{"charges": "0/-1", "above_valence_band_eV": null, "below_conduction_band_eV": null}], "formation_energy_with_fermi_level_at_valence_band_top_eV": {"0": null, "-1": -0.28}, "formation_energy_with_fermi_level_in_mid_gap_eV": -0.48, "growth_for_these_energies": {"favours_the_defect": "most", "chemical_potentials_from_elements_at_0_K_eV": {"Mg": -0.18, "Al": -0.39}, "in_equilibrium_with": ["the phases into which the crystal would decompose, in its place", "elemental C", "solid AlN from the Materials Project", "solid MgAl₂C₂ from the Materials Project"]}}, "structure": {"cell": {"a": 3.257, "c": 40.257}, "sites": [["Al", "6c", 0, 0, 0.0873], ["Al", "6c", 0, 0, 0.1893], ["Al", "6c", 0, 0, 0.3087], ["C", "3a", 0, 0, 0], ["C", "6c", 0, 0, 0.1349], ["N", "6c", 0, 0, 0.2636]], "relaxed_in": "r²SCAN", "starting_structure": "a measured one from the Crystallography Open Database"}, "ground_state": {"method": "r²SCAN", "program": "our DFT code", "energy_above_hull_meV_per_atom": 101, "magnetic_order": "none"}, "notes_on_the_results": {"notes": ["Its formation energy is below zero at every Fermi level, so either the crystal takes up this defect in bulk, or a competing phase that would limit it isn't listed.", "Charges from +1 to −1 were calculated, in a supercell of 99 atoms whose images lie 9.8 Å apart. There, at one mean-value k-point, away from Γ, VASP relaxed eight defect structures with PBEsol, and then, with r²SCAN, the best at each charge that the defect held. A relaxation stops, often at its first step in the second functional, once it is predicted to gain under 4 meV more in the first or 8 meV in the second, and that gain is counted. One that runs out of steps may have up to 50 meV left. The size correction (after Kumagai and Oba) uses a static permittivity of 12.2 to 13.2 by axis, from our DFT code's perturbation theory with r²SCAN. That functional gives this crystal next to no gap, so the permittivity is a rough one, from a coarse k-mesh that avoids the points of high symmetry, and with the response to a field in HSE06. Of three sites it is on the one that is lowest at a charge of −1, by 1.23 and 3.36 eV in PBEsol. Its other charges were started only there, and on another site its levels may differ.", "Aligned by the mean electrostatic potential, HSE06's valence-band top lies 0.47 eV below r²SCAN's, and its conduction-band bottom 0.08 eV below r²SCAN's, whose gap is 0.02 eV with the supercell's settings. Since its bands meet or nearly do, r²SCAN's edges needn't be the same states as HSE06's, so whatever rests on them is rough. Unless it is said below, a deep level stays put while those edges move, so its depth changes by that edge's shift.", "The level (0/−1) isn't settled: at a charge of 0, not every starting structure settled in the search for a distortion that traps its hole. It isn't known whether the defect can turn positive.", "At a charge of −1, it has 1 N at 1.93 Å and 3 C at 2.25 Å, where Al had 1 N at 1.81 Å and 3 C at 2.13 Å.", "These energies put the crystal 101 meV per atom above its competing phases of other formulas, so it is taken as level with them, which narrows the chemical potentials' range or fixes them.", "These further numbers aren't settled. With a calculated band mass of 1.9 free-electron masses, a hydrogen-like model would bind the hole at a charge of 0 by roughly 0.16 eV.", "These numbers aren't settled, and are only for information. With the Fermi level at the valence-band top, the formation energy came out at −0.43 eV or less at a charge of 0. A bound isn't a run's energy, but that of the next charge with a weakly bound carrier added.", "N₂ is taken as no richer than at 1000 K and 1 bar, and all else is at 0 K. No growth is in equilibrium with so unstable a crystal. Its own atoms' chemical potentials are on average 0.10 eV higher than those that are used, and one element's may be several times that, which would shift the formation energies, but not the levels.", "With so narrow a gap in r²SCAN the bands are far from parabolic, so the band mass is rough, and so is a shallow level's depth. Only the nearest neighbours are listed, so longer bonds may be left out.", "The remaining notes are on the crystal's structure and ground state.", "The ground state's bands, in r²SCAN, touch or overlap only slightly, and that functional can close a real gap."]}, "run_times": {"this_property": ["Our DFT code, r²SCAN single point (11 atoms, 100 k-points): 5 s on 4 vCPUs (AMD EPYC).", "Our DFT code, HSE06 single point (11 atoms, 128 k-points): 14 s on 16 vCPUs (AMD EPYC).", "Our DFT code, r²SCAN single point with band energies (11 atoms, 196 k-points, bands at 4 k-points): 6 s on 4 vCPUs (AMD EPYC).", "Our DFT code, r²SCAN DFPT permittivity and Born charges with their ground state (11 atoms, 100 k-points): 41 s on 16 vCPUs (AMD EPYC).", "Our DFT code, HSE06 DFPT permittivity and Born charges with their ground state (11 atoms, 100 k-points): 31 min on 16 vCPUs (AMD EPYC).", "Our DFT code, r²SCAN DFPT Γ-point phonons with their ground state (11 atoms, 100 k-points): 2.1 min on 16 vCPUs (AMD EPYC).", "pydefect, finite-size charge corrections, 7 runs: 2 to 3 s each on 4 vCPUs (AMD EPYC), summing to 20 s.", "Its runs, timed or not, include those on the perfect crystal, and any on an element, but not those behind its hull of competing phases."]}}